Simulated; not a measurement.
{"formula": "Mg2Pt9Ge", "space_group": "P4/mmm", "property": "orbital make-up of the electronic states", "method": {"name": "r²SCAN, with Löwdin's projections of the states", "program": "our DFT code", "known_error": "In our tests on 61 crystals, our DFT code and VASP agreed within 0.05 eV on a centre and 1 point on a share nine times in ten, but another choice of orbitals often changes a share by 10 to 60% of itself, and typically moves a centre by 0.1 eV, or by 0.3 for an early metal's d and 0.7 for a metal's p."}, "notes": ["Our DFT code projects the states on free atoms' orbitals, made orthogonal by Löwdin's method, and our own script averages over energy, so counts and shares are approximate.", "A shell's centre is the mean energy of the middle 80% of its filled states, over all its element's atoms, and its marks are the means around their 10% and 90% points. Its count includes its share of the bonds, so a formally empty shell has one too.", "Energies are from the Fermi level, and states are counted down to −12 eV, or −17 for Ge 4s and Ge 4p. A shell may have gaps between its marks, so its centre is a mean and needn't be a level. Weight in a distant band can pull a mark far out, and the centre too.", "Densities of states are of both spins, and are converged to about 5%, except beside narrow peaks and in dips. Those at the Fermi level are averaged over about 0.1 eV, so beside a steep edge they take in its tail.", "The rest of the states lies in shells that aren't named, such as most elements' outer s, or in no orbital, as between the atoms. Most metals' empty p shells aren't projected on, so their neighbours' counts and shares take in part of that weight.", "These states are calculated without spin–orbit coupling, which would split Pt 5d."], "structure": {"cell": {"a": 3.919, "c": 11.831}, "sites": [["Mg", "2g", 0, 0, 0.3349], ["Pt", "1c", 0.5, 0.5, 0], ["Pt", "2e", 0, 0.5, 0.5], ["Pt", "2h", 0.5, 0.5, 0.3332], ["Pt", "4i", 0, 0.5, 0.1669], ["Ge", "1a", 0, 0, 0]], "relaxed_in": "r²SCAN", "starting_structure": "a calculated one from the Alexandria database"}, "values": {"filled_shells": {"Pt 5d": {"electrons_per_atom": 9.0, "centre_eV": -3.38, "lower_mark_eV": -5.8, "upper_mark_eV": -1.1}, "Ge 4s": {"electrons_per_atom": 1.6, "centre_eV": -8.52, "lower_mark_eV": -11.4, "upper_mark_eV": -1.1}, "Ge 4p": {"electrons_per_atom": 2.6, "centre_eV": -5.33, "lower_mark_eV": -7.7, "upper_mark_eV": -1.7}}, "states_at_the_fermi_level_per_eV_per_atom": 0.73, "mean_states_per_eV_per_atom_in_ranges_from_the_fermi_level": {"−1.5 to 0 eV": 0.83, "−0.3 to 0 eV": 0.69, "0 to 0.3 eV": 0.65, "0 to 1.5 eV": 0.32}, "shares_at_the_fermi_level_percent": {"Pt 5d": 83, "Ge 4p": 2, "the rest": 15}, "states_at_the_fermi_level_per_eV_per_atom_of_its_element": {"Pt 5d": 0.81, "Ge 4s": 0.02, "Ge 4p": 0.15}}, "ground_state": {"method": "r²SCAN", "program": "our DFT code", "energy_above_hull_meV_per_atom": 27, "magnetic_order": "none"}, "notes_on_the_results": {"notes": ["Within 1.5 eV of the Fermi level the density of states, per eV and atom and averaged over about 0.1 eV, is highest (1.62) at the lower end of that range. Within 1.5 eV of the Fermi level it is lowest (0.11) at +0.90 eV."]}, "run_times": {"this_property": ["Our DFT code, r²SCAN single point with density of states (12 atoms, 243 k-points, 1,734-point k-mesh for the density of states): 22 s on 16 vCPUs (AMD EPYC)."]}}